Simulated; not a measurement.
{"formula": "Cs2In2(Te4O10)(TeO3)2", "space_group": "P-1", "property": "the band gap as a Kohn–Sham gap plus an explicit derivative discontinuity", "method": {"name": "the GLLB-SC potential, starting from the crystal as relaxed in r²SCAN", "program": "GPAW 26.7.0", "run_in": "GLLB-SC", "in_general": "Kuisma and colleagues' potential (2010) models exact exchange, and jumps when an electron is added. It runs self-consistently on the ground state's structure, in any antiferromagnetic order, without spin–orbit coupling. Against measured gaps (Tran and Blaha's list, 2017), at measured cells, ours err by 0.35 eV without bias for 29 common s–p semiconductors. They average 0.8 eV too high for 19 wide-gap insulators, and 0.9 too low for four copper(I) compounds. GPAW gives the levels and the discontinuity, and our own scripts find the band edges. Any check in JDFTx uses pseudopotentials from an atomic solver of our own, since it can't read GPAW's files."}, "values": {"band_gap_in_GLLB-SC_in_eV": 5.16, "excess_of_the_least_direct_gap_over_the_band_gap_in_GLLB-SC_in_eV": 0.06}, "structure": {"cell": {"a": 5.831, "b": 7.849, "c": 11.349, "alpha": 79.27, "beta": 89.44, "gamma": 70.03}, "sites": [["Cs", "2i", 0.1743, 0.6128, 0.3385], ["In", "1a", 0, 0, 0], ["In", "1f", 0.5, 0, 0.5], ["Te", "2i", 0.0721, 0.8276, 0.6524], ["Te", "2i", 0.2191, 0.5136, 0.9206], ["Te", "2i", 0.4856, 0.0227, 0.1655], ["O", "2i", 0.1108, 0.4708, 0.1016], ["O", "2i", 0.1683, 0.222, 0.4278], ["O", "2i", 0.1724, 0.7611, 0.9194], ["O", "2i", 0.2278, 0.5778, 0.7341], ["O", "2i", 0.2413, 0.127, 0.9025], ["O", "2i", 0.2761, 0.8928, 0.1477], ["O", "2i", 0.2884, 0.8168, 0.5296], ["O", "2i", 0.4076, 0.0775, 0.6733]], "relaxed_in": "r²SCAN", "starting_structure": "a measured one from the Crystallography Open Database"}, "notes_on_the_results": {"notes": ["Band gap in GLLB-SC, by GPAW, on the structure that r²SCAN gave: 5.16 eV, indirect, from a point near k = (0.18, 0.51, 0.42) to the zone-boundary point k = (0.5, 0.5, 0.5). The least direct gap is 5.22 eV, at a point near k = (0.42, 0.58, 0.43). Here k is in the reciprocal axes of the conventional cell.", "The Kohn–Sham levels lie 3.74 eV apart, and the derivative discontinuity raises the empty ones by 1.42 eV.", "Band gap in r²SCAN itself, by our DFT code in the ground state: 3.55 eV, indirect, from a point near k = (0.22, 0.54, 0.47) to a point near k = (0.5, 0.3, 0.33)."]}, "run_times": {"this_calculation": ["GPAW, GLLB-SC ground state and band-edge search (26 atoms, 24 k-points): 25 min on 16 vCPUs (Intel Xeon)."]}}